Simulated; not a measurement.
{"formula": "Ni2AlO2(BO3)", "space_group": "Pbam", "property": "orbital make-up of the electronic states", "method": {"name": "r²SCAN+U (U = 2.4 eV on Ni), with Löwdin's projections of the states", "program": "our DFT code", "known_error": "In our tests on eleven compounds of Cr to Ni, VASP's U, which acts on other orbitals than our DFT code's, gave the d states 1 to 9 points more of the valence edge, in one made the lowest empty state another band's, and moved the d states' centre up by up to 0.4 eV and the anion's p down by up to 0.6 in the five where those were compared, while another choice of orbitals often changes a share by 10 to 60% of itself."}, "notes": ["Our DFT code projects the states on free atoms' orbitals, made orthogonal by Löwdin's method, and our own script averages over energy, so counts and shares are approximate.", "A shell's centre is the mean energy of the middle 80% of its filled states, over all its element's atoms, and its marks are the means around their 10% and 90% points. Its count includes its share of the bonds, so a formally empty shell has one too.", "What a shell has below the lowest energy that is counted, as in the 2s bands of N, O and F, is left out, so its count can be short.", "Energies are from the valence-band top, and states are counted down to −12 eV. A shell may have gaps between its marks, so its centre is a mean and needn't be a level. Weight in a distant band can pull a mark far out, and the centre too.", "The U lowers the filled states of the shell that it acts on and raises the empty ones, so these figures depend on its size.", "The shares of the highest filled and the lowest empty state are means over any states that are degenerate with them. Those within 0.3 eV can differ, since a flatter band nearby can outweigh that state.", "The rest of the states lies in shells that aren't named, such as most elements' outer s, or in no orbital, as between the atoms. Most metals' empty p shells aren't projected on, so their neighbours' counts and shares take in part of that weight.", "The remaining notes are on the crystal's structure and ground state.", "In our tests on oxides of divalent Mn or Ni, the gap in r²SCAN with a U was mostly too narrow, by up to 1.8 eV.", "r²SCAN+U can choose the wrong magnetic order, or give one to a crystal that really has none."], "structure": {"cell": {"a": 9.232, "b": 12.014, "c": 2.891}, "sites": [["Ni", "2a", 0, 0, 0], ["Ni", "2d", 0, 0.5, 0.5], ["Ni", "4g", 0.0041, 0.2799, 0], ["Al", "4h", 0.2384, 0.8857, 0.5], ["B", "4h", 0.2328, 0.139, 0.5], ["O", "4g", 0.1147, 0.8569, 0], ["O", "4g", 0.1278, 0.4215, 0], ["O", "4h", 0.1192, 0.6402, 0.5], ["O", "4h", 0.1573, 0.0394, 0.5], ["O", "4h", 0.1611, 0.2397, 0.5]], "relaxed_in": "r²SCAN+U (U = 2.4 eV on Ni)", "starting_structure": "a calculated one from the Materials Project"}, "values": {"filled_shells": {"Ni 3d": {"electrons_per_atom": 8.2, "centre_eV": -2.7, "lower_mark_eV": -5.5, "upper_mark_eV": -1.0}, "Al 3p": {"electrons_per_atom": 0.7, "centre_eV": -4.92, "lower_mark_eV": -7.4, "upper_mark_eV": -2.0}, "B 2p": {"electrons_per_atom": 1.0, "centre_eV": -5.85, "lower_mark_eV": -7.3, "upper_mark_eV": -2.7}, "O 2p": {"electrons_per_atom": 5.1, "centre_eV": -3.82, "lower_mark_eV": -7.2, "upper_mark_eV": -1.1}}, "shares_within_0.3_eV_of_the_valence_band_top_percent": {"O 2p": 68, "Ni 3d": 28, "B 2p": 1, "the rest": 3}, "shares_within_0.3_eV_of_the_conduction_band_bottom_percent": {"Ni 3d": 84, "O 2p": 9, "B 2p": 4, "the rest": 3}, "shares_of_the_highest_filled_state_percent": {"O 2p": 70, "Ni 3d": 27, "the rest": 2}, "shares_of_the_lowest_empty_state_percent": {"Ni 3d": 84, "O 2p": 7, "B 2p": 5, "the rest": 3}}, "ground_state": {"method": "r²SCAN+U", "program": "our DFT code", "energy_above_hull_meV_per_atom": 0, "magnetic_order": "antiferromagnetic"}, "run_times": {"this_property": ["Our DFT code, r²SCAN+U single point with density of states (36 atoms, 81 k-points, 570-point k-mesh for the density of states, spin-polarised): 2.5 min on 16 vCPUs (AMD EPYC)."]}}